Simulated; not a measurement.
{"formula": "La2NF", "space_group": "R-3m", "property": "Bader charges", "method": {"name": "r²SCAN, with Bader's analysis of the density", "program": "our DFT code", "known_error": "In our tests on over 100 crystals, our DFT code's and VASP's mean charges of an element differed by 0.01 e in the median, and by about 0.3 e at most, in perchlorates, where our DFT code's match a calculation with all the electrons."}, "notes": ["A Bader charge is not an oxidation state: in a salt it's usually smaller, and in an alloy it also counts how the atoms share the space.", "Our own script averages the atoms' charges, and gives any maximum of the density on a bond between two like atoms of a non-metal or metalloid to those atoms.", "Electrons between the atoms, as in an electride, count as an atom's unless the density has a maximum there."], "structure": {"cell": {"a": 3.684, "c": 18.701}, "sites": [["La", "6c", 0, 0, 0.2597], ["N", "3a", 0, 0, 0], ["F", "3b", 0, 0, 0.5]], "relaxed_in": "r²SCAN", "starting_structure": "a calculated one, made by putting other elements into a structure from the Materials Project or the Crystallography Open Database and relaxing it with the learned potential PET-OMat"}, "values": {"mean_charges_e": {"La": 1.39, "N": -1.87, "F": -0.91}, "mean_basin_volumes_Å3": {"La": 22.6, "N": 14.7, "F": 13.3}}, "ground_state": {"method": "r²SCAN", "program": "our DFT code", "energy_above_hull_meV_per_atom": 60, "magnetic_order": "none"}, "run_times": {"this_property": ["Our DFT code, r²SCAN single point with Bader charges (4 atoms, 2,916 k-points): 16 s on 4 vCPUs (AMD EPYC)."]}}